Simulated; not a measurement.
{"formula": "BaYAgTe2Se", "space_group": "Cmcm", "property": "electronic permittivity and Born charges", "method": {"name": "HSE06 perturbation theory, with the ions held, on the structure from r²SCAN+rVV10", "program": "dft", "known_error": "In our tests of HSE06 on 19 crystals without moments, the electronic permittivity was typically 2% from the measured one, and at worst 35% too low."}, "notes": ["The indices and the reflectance, at normal incidence, hold well below the gap and above the vibrations, and the polarisability is by Clausius and Mossotti's relation. A single permittivity is a mean over directions, and the single index and the reflectance follow from the mean electronic permittivity. The principal indices are listed lowest first, and the birefringence is their spread.", "Tensors have x along a and y in the plane of a and b, and a Born tensor is that of the atom at its site's listed position, with a row for each direction of the field.", "The structure's stability wasn't tested in HSE06.", "The values leave out spin–orbit coupling.", "The remaining notes are on the crystal's structure and ground state.", "r²SCAN+rVV10 puts Cu's and Ag's filled d levels too high, so such a compound's gap is typically 0.6 to 1.1 eV too narrow, and can close.", "With spin–orbit coupling a gap in r²SCAN+rVV10 is usually too narrow, so it needn't be nearer the real one than the gap without."], "caution": "Some of these results are doubtful; see the notes after them.", "structure": {"cell": {"a": 4.451, "b": 14.774, "c": 10.949}, "sites": [["Ag", "4c", 0, 0.4733, 0.25], ["Ba", "4c", 0, 0.7381, 0.25], ["Y", "4a", 0, 0, 0], ["Te", "8f", 0, 0.3583, 0.0508], ["Se", "4c", 0, 0.0732, 0.25]], "relaxed_in": "r²SCAN+rVV10", "starting_structure": "a calculated one from the Open Quantum Materials Database"}, "values": {"electronic_permittivity": 7.28, "refractive_index": 2.7, "principal_refractive_indices": [2.652, 2.701, 2.743], "birefringence": 0.092, "reflectance_below_the_gap": 0.211, "electronic_polarisability_Å3_per_formula_unit": 29.1, "electronic_permittivity_tensor": [[7.52, 0, 0], [0, 7.03, 0], [0, 0, 7.3]], "born_charges_e": [{"site": "Ag", "mean": 0.69, "tensor": [[0.82, 0, 0], [0, 0.62, 0], [0, 0, 0.64]]}, {"site": "Ba", "mean": 2.92, "tensor": [[2.53, 0, 0], [0, 3.39, 0], [0, 0, 2.85]]}, {"site": "Y", "mean": 3.72, "tensor": [[4.39, 0, 0], [0, 2.7, -0.24], [0, 0.04, 4.06]]}, {"site": "Te", "mean": -2.38, "tensor": [[-2.71, 0, 0], [0, -2.28, 0.21], [0, 0.32, -2.15]]}, {"site": "Se", "mean": -2.58, "tensor": [[-2.32, 0, 0], [0, -2.16, 0], [0, 0, -3.25]]}]}, "ground_state": {"method": "r²SCAN+rVV10", "program": "dft", "energy_above_hull_meV_per_atom": 8, "magnetic_order": "none"}, "notes_on_the_results": {"notes": ["Those differ slightly, which adds to the error of any difference between the runs, and can by itself fail a check.", "The field's first k-mesh was too coarse, so HSE06's response is from a finer one.", "Where the gap without exact exchange is narrow or closed, as it is here, HSE06's electronic permittivity can be far off."]}, "run_times": {"this_property": ["HSE06 single point (12 atoms, 12 k-points): 16 s on 16 vCPUs (AMD EPYC).", "HSE06 DFPT permittivity and Born charges with their ground state (12 atoms, 12 k-points): 16 min on 16 vCPUs (AMD EPYC).", "r²SCAN DFPT permittivity and Born charges with their ground state (12 atoms, 12 k-points): 4.4 min on 4 vCPUs (AMD EPYC).", "r²SCAN DFPT permittivity and Born charges with their ground state (12 atoms, 40 k-points, 180-point k-mesh for the density and further k-points of its own for the field's response): 87 s on 16 vCPUs (AMD EPYC).", "HSE06 DFPT permittivity and Born charges with their ground state (12 atoms, 81 k-points, further k-points of its own for the field's response): 4.8 min on 32 vCPUs (Intel Xeon).", "Together these used 7.6 vCPU-hours."]}}